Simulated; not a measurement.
{"formula": "Pu2Cl2F3", "space_group": "C2/m", "property": "magnetic ground state among collinear orders", "method": {"name": "r²SCAN+U (U = 1 eV on Pu)", "program": "dft", "known_error": "Our tests don't give its error for the magnetic order of a compound of Np or Pu, and it can choose the wrong order, or give one to a crystal that really has none."}, "notes": ["The moments are spins alone, and a site's is that within a sphere whose radius is about 0.4 of its atom's shortest bond.", "The values with spin–orbit coupling rest on a further run, with no atom moved and the spins started along c. All the others leave it out. A small change in an actinide's spin doesn't show that the coupling matters little.", "The moments on plutonium are the spins alone, without the orbital moment, which opposes the spin and is usually as large or larger. The real moments on plutonium, and their order, may be quite different, or they may vanish. With five 5f electrons plutonium's real moment is about 1 μB at most, and with six it is zero, so a larger spin here doesn't mean a larger real moment.", "With spin–orbit coupling a gap in r²SCAN+U is usually too narrow, so it needn't be nearer the real one than the gap without."], "caution": "Some of these results are doubtful; see the notes after them.", "structure": {"cell": {"a": 10.34, "b": 3.928, "c": 7.016, "beta": 114.32}, "sites": [["Pu", "4i", 0.3503, 0, 0.7755], ["Cl", "4i", 0.3619, 0, 0.2073], ["F", "2a", 0, 0, 0], ["F", "4i", 0.158, 0, 0.4312]], "relaxed_in": "r²SCAN+U (U = 1 eV on Pu)", "starting_structure": "a calculated one from the Alexandria database"}, "values": {"magnetic_order": "antiferromagnetic", "kind_of_order_is_decided_in_this_method": true, "net_moment_μB_per_formula_unit": 0.0, "site_moments_μB": {"Pu": [4.79, -4.79]}, "with_spin_orbit": {"sizes_of_spin_moments_μB": {"Pu": 4.63}}, "without_it_on_the_same_k_points": {"sizes_of_spin_moments_μB": {"Pu": 4.79}}, "list_of_orders": [{"order": "the ground state's order (spins opposed in all of the Pu–Pu pairs at 3.94 Å, half at 4.06 Å, all at 5.19 Å, half at 5.53 Å, none at 5.86 Å and none at 6.66 Å)", "energy_meV_per_magnetic_atom": -2.4}, {"order": "spins opposed in all of the Pu–Pu pairs at 3.94 Å, half at 4.06 Å, all at 5.19 Å, half at 5.53 Å, none at 5.86 Å and all at 6.66 Å", "energy_meV_per_magnetic_atom": -2.4}, {"order": "spins opposed in all of the Pu–Pu pairs at 3.94 Å, half at 4.06 Å, all at 5.19 Å, half at 5.53 Å, half at 5.86 Å and half at 6.66 Å", "energy_meV_per_magnetic_atom": -2.4}, {"order": "spins opposed in all of the Pu–Pu pairs at 3.94 Å, half at 4.06 Å, all at 5.19 Å, half at 5.53 Å, all at 5.86 Å and all at 6.66 Å", "energy_meV_per_magnetic_atom": -2.3}, {"order": "parallel spins", "energy_meV_per_magnetic_atom": 0}]}, "ground_state": {"method": "r²SCAN+U", "program": "dft", "energy_above_hull_meV_per_atom": 19}, "notes_on_the_results": {"notes": ["By their coarse meshes of k-points, the list's energies can be several meV off.", "Spins are parallel out to 3.39 Å, and opposed in all of the Pu–Pu pairs at 3.93 Å and in half at 4.06 Å. The spins form (010) layers 2.0 Å apart, two up and two down. The pairs that F bridges at over 140° are Pu–F–Pu at 5.19 Å (180°), all opposed.", "This is the lowest state found from 15 collinear starts. The list's distances and energies, per Pu, are from rougher runs with fewer k-points, on the structure relaxed from parallel spins. With the two compared states relaxed and with the full k-points, this state lies 2.5 meV per Pu below parallel spins. The list leaves out further states, from −2.3 up.", "The electrons with a U may settle in several states, and this is the lowest that a search found in this cell.", "The ground state's band edges weren't searched for again with spin–orbit coupling, so its gap with that may be too wide."]}}